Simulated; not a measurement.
{"formula": "Sc6MnCo2", "space_group": "Immm", "property": "Bader charges", "method": {"name": "r²SCAN, with Bader's analysis of the density", "program": "our DFT code", "known_error": "In our tests on over 100 crystals, our DFT code's and VASP's mean charges of an element differed by 0.01 e in the median, and by about 0.3 e at most, in perchlorates, where our DFT code's match a calculation with all the electrons."}, "notes": ["Sites are numbered by element in the order of the structure's list, and are given only where an element's atoms differ by 0.05 e or more.", "A Bader charge is not an oxidation state: in a salt it's usually smaller, and in an alloy it also counts how the atoms share the space.", "Our own script averages the atoms' charges, and gives any maximum of the density on a bond between two like atoms of a non-metal or metalloid to those atoms.", "Electrons between the atoms, as in an electride, count as an atom's unless the density has a maximum there.", "The remaining notes are on the crystal's structure and ground state.", "r²SCAN puts the magnetic metals Cr, Fe and Co too low in energy beside many of their compounds, so one that has been made can seem unstable, most of all where that element is among its competing phases.", "r²SCAN can give a metal moments that are too large, or that the real one lacks, and can choose the wrong order."], "values": {"mean_charges_e": {"Sc": 1.15, "Mn": -2.15, "Co": -2.37}, "charges_of_unlike_sites_e": {"Sc1": 1.21, "Sc2": 1.01, "Sc3": 1.23, "Mn1": -1.64, "Mn2": -2.67, "Co1": -2.46, "Co2": -2.29}, "mean_basin_volumes_Å3": {"Sc": 14.8, "Mn": 34.8, "Co": 27.3}}, "structure": {"cell": {"a": 8.879, "b": 8.65, "c": 9.284}, "sites": [["Sc", "8l", 0, 0.3115, 0.3257], ["Sc", "8m", 0.1971, 0, 0.2436], ["Sc", "8n", 0.1832, 0.2822, 0], ["Mn", "2a", 0, 0, 0], ["Mn", "2c", 0.5, 0.5, 0], ["Co", "4e", 0.3162, 0, 0], ["Co", "4j", 0.5, 0, 0.3817]], "relaxed_in": "r²SCAN", "starting_structure": "a calculated one from the Alexandria database"}, "ground_state": {"method": "r²SCAN", "program": "our DFT code", "energy_above_hull_meV_per_atom": 46, "magnetic_order": "antiferromagnetic"}, "run_times": {"this_property": ["Our DFT code, r²SCAN single point with Bader charges (36 atoms, 128 k-points, spin-polarised): 13 min on 16 vCPUs (Intel Xeon)."]}}